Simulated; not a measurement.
{"formula": "Cs3Li2CeBr8", "space_group": "P-3m1", "property": "Bader charges", "method": {"name": "r²SCAN+U (U = 1 eV on Ce), with Bader's analysis of the density", "program": "our DFT code", "known_error": "In our tests on over 100 crystals, our DFT code's and VASP's mean charges of an element differed by 0.01 e in the median, and by about 0.3 e at most, in perchlorates, where our DFT code's match a calculation with all the electrons."}, "notes": ["Sites are numbered by element in the order of the structure's list, and are given only where an element's atoms differ by 0.05 e or more.", "A Bader charge is not an oxidation state: in a salt it's usually smaller, and in an alloy it also counts how the atoms share the space.", "Our own script averages the atoms' charges, and gives any maximum of the density on a bond between two like atoms of a non-metal or metalloid to those atoms.", "The remaining notes are on the crystal's structure and ground state.", "In our tests on UO₂, CeO₂ and CeF₃, the gap in r²SCAN+U was about 1 to 3 eV too narrow (against the measured gaps in Chen and Kaltsoyannis, J. Phys. Chem. C 126, 11426, 2022; Lukens et al., Chemical Science, 2023; and Itoh et al., Journal of Luminescence, 2009).", "r²SCAN+U can choose the wrong magnetic order, or give one to a crystal that really has none."], "caution": "The crystal's structure or ground state is in some doubt; see the notes after the results.", "values": {"mean_charges_e": {"Cs": 0.88, "Li": 0.9, "Ce": 1.97, "Br": -0.8}, "charges_of_unlike_sites_e": {"Cs1": 0.91, "Cs2": 0.86, "Br1": -0.88, "Br2": -0.77}, "mean_basin_volumes_Å3": {"Cs": 42.8, "Li": 3.9, "Ce": 20.5, "Br": 47.2}}, "structure": {"cell": {"a": 7.889, "c": 10.168}, "sites": [["Cs", "1a", 0, 0, 0], ["Cs", "2d", "1/3", "2/3", 0.3611], ["Li", "2d", "1/3", "2/3", 0.799], ["Ce", "1b", 0, 0, 0.5], ["Br", "2d", "1/3", "2/3", 0.0291], ["Br", "6i", 0.169, 0.831, 0.6714]], "relaxed_in": "r²SCAN+U (U = 1 eV on Ce)", "starting_structure": "a calculated one from the Alexandria database"}, "ground_state": {"method": "r²SCAN+U", "program": "our DFT code", "energy_above_hull_meV_per_atom": 61, "magnetic_order": "ferromagnetic", "kind_of_order_is_decided_in_this_method": false}, "notes_on_the_results": {"notes": ["The basins leave out 2% of the cell, where the density is under 0.001 electrons per bohr³.", "The remaining notes are on the crystal's structure and ground state.", "The magnetic order is undecided, since the lowest states are too close to rank with confidence. The spins lie 7.9 Å or more apart and hardly couple, so they would be paramagnetic at all but the lowest temperatures."]}, "run_times": {"this_property": ["Our DFT code, r²SCAN+U single point with Bader charges (14 atoms, 144 k-points, spin-polarised): 40 s on 16 vCPUs (Intel Xeon)."]}}